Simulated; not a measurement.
{"formula": "V2SiO5", "space_group": "Fddd", "property": "vacancy", "of": {"defect": "O vacancy", "site": ["O", "32h", 0.003, 0.0004, 0.3042], "charge": 0}, "method": {"name": "r²SCAN+U (U = 1 eV on V) supercell, relaxed in a fixed cell", "program": "dft", "known_error": ""}, "notes": ["It is in an antiferromagnetic supercell of 80 atoms that repeats every 10.5 Å.", "With a U, the energy of elemental O has a shift that is fitted to measured formation enthalpies.", "In the compound the chemical potential of O is at most its element's, and wherever it is lower, the vacancy costs less by as much.", "Only the neutral defect was calculated, though in a crystal with a gap a charged one may cost less.", "An element's sites are numbered in the order in which the structure lists them.", "The remaining notes are on the crystal's structure and ground state.", "In our tests on oxides, the gap in r²SCAN with a U missed measured ones by 0.5 eV on average, and was about as often too wide as too narrow.", "r²SCAN+U can choose the wrong magnetic order, or give one to a crystal that really has none.", "With a U, an order of the d orbitals can distort a crystal far more than it really does."], "caution": "Some of these results are doubtful; see the notes after them.", "structure": {"origin_choice": 2, "cell": {"a": 7.503, "b": 7.689, "c": 12.447}, "sites": [["V", "16c", 0, 0, 0], ["Si", "8b", 0.125, 0.125, 0.625], ["O", "8a", 0.125, 0.125, 0.125], ["O", "32h", 0.003, 0.0004, 0.3042]], "relaxed_in": "r²SCAN+U (U = 1 eV on V)", "starting_structure": "a calculated one from the Alexandria database"}, "values": {"formation_energy_with_its_atom_put_in_its_element_eV": 6.02, "element_as": "O₂'s fitted energy", "change_of_net_moment_muB": 0.0}, "ground_state": {"method": "r²SCAN+U", "program": "dft", "energy_above_hull_meV_per_atom": 0, "magnetic_order": "antiferromagnetic"}, "notes_on_the_results": {"notes": ["Of the sites that DFT relaxed, the cheapest is O2.", "Relaxing moves the nearest atom, Si, by 0.28 Å inwards.", "The crystal's gap in r²SCAN+U is 1.42 eV, and the vacancy leaves no level deep in it, and no free electrons or holes. Its filled levels lie in the valence band or near it, so any electrons that it frees lie that low, which doesn't rule out a deep donor.", "Taken as a simple anion's, the vacancy frees two electrons. A U can hold them on single atoms, so relaxations were started with them on chosen atoms, and with none chosen. In the lowest, no single atom with a U takes up much of them. Every start ended in that state. Other placements may be lower.", "A learned potential (PET-OMat) gave DFT its first guesses, and found no other low minimum by pushing the atoms around this vacancy. Also relaxed: O1, 0.18 eV higher (its largest move is O's 0.07 Å and its highest filled level lies about 0.5 eV above the valence band).", "The remaining notes are on the crystal's structure and ground state.", "The crystal's relaxation began in space group I4_1/amd with 16 atoms in the primitive cell, and didn't keep that symmetry."]}, "run_times": {"this_property": ["The learned potential PET-OMat, relaxations of a supercell with a vacancy (79 atoms, 2 defect positions): 58 s on 16 vCPUs (Intel Xeon).", "r²SCAN+U relaxation in a fixed cell, 7 runs (2×2×2 k-mesh, spin-polarised): from 89 s (80 atoms, 5 steps) to 2.6 min (79 atoms, 6 steps) on 16 vCPUs (AMD EPYC), summing to 14 min.", "r²SCAN+U single point, 2 runs (16 atoms, spin-polarised): 12 s (40 k-points) and 26 s (120 k-points) on 4 vCPUs (AMD EPYC).", "r²SCAN+U single point (79 atoms, 24 k-points, spin-polarised): 1.9 min on 16 vCPUs (AMD EPYC).", "Together these used 4.6 vCPU-hours.", "Its runs, timed or not, include those on the perfect crystal, but not any shared ones behind its element's energy."]}}